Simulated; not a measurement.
{"formula": "CsMo6Te7", "space_group": "R-3", "property": "electric field gradients and quadrupole couplings", "method": {"name": "r²SCAN+rVV10", "program": "dft", "known_error": "In our tests on 74 crystals, 83 quadrupole couplings of various elements lay typically 10% from the measured ones, and within 25% four times in five, though small ones can be far off."}, "notes": ["The gradients are for atoms at rest. Vzz is the tensor's principal value of largest size. A coupling is the size of eQVzz/h, for the isotope's tabulated quadrupole moment Q (Stone, IAEA, INDC(NDS)-0833, 2021). A site's number counts its element's sites in the structure's order.", "Spin–orbit coupling is left out, which can move the gradients at and beside Te. In our tests it moved some heavy elements' by next to nothing, and Bi's in Bi₂Se₃ by over half."], "values": {"sites": {"Cs": {"Vzz_1e21_V_per_m2": 3.02, "asymmetry": 0.0, "Vzz_axis": "along c (towards a neighbouring Te)", "isotope": "133Cs", "quadrupole_coupling_size_MHz": 0.25, "highest_NQR_line_MHz": 0.054}, "Mo1": {"Vzz_1e21_V_per_m2": -8.05, "asymmetry": 0.08, "isotope": "95Mo", "quadrupole_coupling_size_MHz": 4.28, "highest_NQR_line_MHz": 1.28}, "Mo2": {"Vzz_1e21_V_per_m2": -3.57, "asymmetry": 0.76, "isotope": "95Mo", "quadrupole_coupling_size_MHz": 1.9, "highest_NQR_line_MHz": 0.522}, "Te1": {"Vzz_1e21_V_per_m2": -2.74, "asymmetry": 0.0}, "Te2": {"Vzz_1e21_V_per_m2": 20.1, "asymmetry": 0.49}, "Te3": {"Vzz_1e21_V_per_m2": 8.13, "asymmetry": 0.43}}}, "structure": {"cell": {"a": 10.318, "c": 25.456}, "sites": [["Cs", "6c", 0, 0, 0.1216], ["Mo", "18f", 0.012, 0.1547, 0.5442], ["Mo", "18f", 0.0173, 0.1543, 0.3646], ["Te", "6c", 0, 0, 0.2757], ["Te", "18f", 0.0016, 0.3698, 0.2967], ["Te", "18f", 0.0073, 0.3695, 0.1199]], "relaxed_in": "r²SCAN+rVV10", "starting_structure": "a calculated one from the Materials Project"}, "ground_state": {"method": "r²SCAN+rVV10", "program": "dft", "energy_above_hull_meV_per_atom": 1, "magnetic_order": "none"}, "notes_on_the_results": {"notes": ["At Mo1, Mo2, Te1, Te2 and Te3, a coarser mesh of k-points may change the gradient by up to a quarter, or by 0.04 × 10²¹ V/m² where it is small.", "The remaining notes are on the crystal's structure and ground state.", "The ground state's Fermi level lies about 0.3 eV below a gap of about 0.9 eV, with 4 holes between them for every 28 atoms."]}, "run_times": {"this_property": ["r²SCAN+rVV10 single point with electric field gradients, 2 runs (28 atoms): 25 s (4×4×4 k-mesh) and 35 s (5×5×5 k-mesh) on 16 vCPUs."]}}